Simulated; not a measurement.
{"series": "XPS shifts: perfect cells of amorphous In–Zn oxide (In:Zn = 1:5)", "what_changes": "the cell, or the atom", "about": "These values are gathered from the members' own records, and the series may have further members that aren't given here. A pair of members is compared in the methods that have both. The methods disagree on it if two put it in opposite orders, each by more than any stated margin, and it's otherwise too close to tell if one is within that margin. Signs are counted likewise. A percentage is null where the mean size is within the margin. Agreement between methods doesn't show that they're right.", "quantities": [{"quantity": "the binding energy of O 1s less In 3d's, less the same in crystalline In₂O₃, in eV", "methods_and_checks": ["Plane-wave PAW DFT in VASP 6.6.1, with the potentials In_d, Ga_d_GW, Zn, O and H, at 450 eV, in a periodic amorphous cell of about 72 metal atoms, made self-consistent at the one k-point (¼, ¼, ¼). Each run begins with a rough one in PBEsol, which in a charged cell gives a BRMIX warning, as it starts from neutral atoms. Every run is a single point at a structure that r²SCAN relaxed in our DFT code, in a cell that a learned potential had quenched. r²SCAN and LAK are meta-GGAs, and HSE06 is a screened hybrid. A shift is a core electron's binding energy, as XPS sees it, less its element's mean in the perfect cell. An initial-state shift has no hole, and is that of the depth of r²SCAN's 1s level, for the metals too. A shift with the hole comes from the cost in total energy of taking an electron from one atom's O 1s, In 3d, Ga 2p or Zn 2p shell and out of the cell, while the valence electrons relax, without spin, and the atoms and the other core electrons are held. That cost less the 1s level's depth is set against its mean over eight O, or two atoms of that metal, drawn at random from the perfect cell, and the difference is added to the initial-state shift. So a cell's drawn atoms of one element have the same mean shift in every method, and the methods' agreement on the metals is partly by construction. The crystals were relaxed in r²SCAN in VASP, and then run likewise. In, Ga and Zn count as bonded to O within 2.65, 2.35 and 2.5 Å, and to H within 2.45, 2.2 and 2.25, and H to O within 1.3. An initial-state shift can have the wrong sign beside a defect: in our first 450 or so defects, r²SCAN's hole added 0.4 to 1.0 eV at a hydroxyl, and took 0.3 to 1.0 eV from a metal with trapped electrons, 0.2 ± 0.1 from a hydride's metal and 0.1 ± 0.2 from an O beside a vacancy. Beside a charged defect that was alone, with no free carriers, the shifts would be roughly 0.2 eV higher for each positive charge and lower for each negative one, which can be 100% of them, and that isn't added. The few drawn atoms leave the zero of the shifts with a hole unsure by about 0.04 eV, or 8% of a shift of 0.5 eV. In five defects' cells, a cutoff of 600 eV or four k-points moved r²SCAN's shifts by at most 0.01 eV, or 2% of their mean size. Between gases, such shifts were within about 5% of those of PySCF with all electrons, though each metal had only two or three gases. No larger cell was tried, and no second code has repeated a film. Against hydroxyls' measured O 1s shifts in eight crystalline hydroxides and oxyhydroxides, r²SCAN's were 14% (0.16 eV) off on average, mostly too small, which passes our bar of 25%. LAK's and HSE06's were 12% off. In amorphous InGaZnO₄, ZnGa₂O₄ and ZnAl₂O₄, seven separations of O 1s from a metal's line, less the same in that metal's own oxide, were 92% (0.23 eV) off in r²SCAN, which misses that bar, though the sources themselves scatter by 0.1 to 0.3 eV. The shifts of metal–metal bonds in GaSe and InSe had the right sign and were 33% too small, but are too few for a test. No shift at a vacancy or a hydride was checked."], "members": [{"member": "cell 1", "r²SCAN": -0.05, "LAK": -0.08, "HSE06": -0.09}, {"member": "cell 2", "r²SCAN": -0.11, "LAK": -0.11, "HSE06": -0.16}, {"member": "cell 3", "r²SCAN": 0.0, "LAK": -0.04, "HSE06": -0.02}, {"member": "cell 4", "r²SCAN": -0.07, "LAK": -0.13, "HSE06": -0.13}, {"member": "cell 5", "r²SCAN": 0.03, "LAK": 0.0, "HSE06": -0.04}, {"member": "cell 6", "r²SCAN": 0.07, "LAK": 0.04, "HSE06": 0.01}], "agreement": {"margin": 0.05, "all methods": {"on_each_member's_sign": {"agree": 2, "disagree": 0, "too_close_to_tell": 4}, "on_each_pair's_order": {"agree": 7, "disagree": 0, "too_close_to_tell": 8}}, "LAK against r²SCAN": {"on_each_member's_sign": {"agree": 2, "disagree": 0, "too_close_to_tell": 4}, "on_each_pair's_order": {"agree": 9, "disagree": 0, "too_close_to_tell": 6}, "mean_difference": -0.0317, "mean_absolute_difference_as_percent_of_the_mean_size": 57.6, "mean_absolute_difference_in_changes_between_members_as_percent_of_their_mean_size": 26.4}, "HSE06 against r²SCAN": {"on_each_member's_sign": {"agree": 2, "disagree": 0, "too_close_to_tell": 4}, "on_each_pair's_order": {"agree": 8, "disagree": 0, "too_close_to_tell": 7}, "mean_difference": -0.05, "mean_absolute_difference_as_percent_of_the_mean_size": 90.9, "mean_absolute_difference_in_changes_between_members_as_percent_of_their_mean_size": 25.6}}}, {"quantity": "the binding energy of O 1s less Zn 2p's, less the same in crystalline ZnO, in eV", "methods_and_checks": ["Plane-wave PAW DFT in VASP 6.6.1, with the potentials In_d, Ga_d_GW, Zn, O and H, at 450 eV, in a periodic amorphous cell of about 72 metal atoms, made self-consistent at the one k-point (¼, ¼, ¼). Each run begins with a rough one in PBEsol, which in a charged cell gives a BRMIX warning, as it starts from neutral atoms. Every run is a single point at a structure that r²SCAN relaxed in our DFT code, in a cell that a learned potential had quenched. r²SCAN and LAK are meta-GGAs, and HSE06 is a screened hybrid. A shift is a core electron's binding energy, as XPS sees it, less its element's mean in the perfect cell. An initial-state shift has no hole, and is that of the depth of r²SCAN's 1s level, for the metals too. A shift with the hole comes from the cost in total energy of taking an electron from one atom's O 1s, In 3d, Ga 2p or Zn 2p shell and out of the cell, while the valence electrons relax, without spin, and the atoms and the other core electrons are held. That cost less the 1s level's depth is set against its mean over eight O, or two atoms of that metal, drawn at random from the perfect cell, and the difference is added to the initial-state shift. So a cell's drawn atoms of one element have the same mean shift in every method, and the methods' agreement on the metals is partly by construction. The crystals were relaxed in r²SCAN in VASP, and then run likewise. In, Ga and Zn count as bonded to O within 2.65, 2.35 and 2.5 Å, and to H within 2.45, 2.2 and 2.25, and H to O within 1.3. An initial-state shift can have the wrong sign beside a defect: in our first 450 or so defects, r²SCAN's hole added 0.4 to 1.0 eV at a hydroxyl, and took 0.3 to 1.0 eV from a metal with trapped electrons, 0.2 ± 0.1 from a hydride's metal and 0.1 ± 0.2 from an O beside a vacancy. Beside a charged defect that was alone, with no free carriers, the shifts would be roughly 0.2 eV higher for each positive charge and lower for each negative one, which can be 100% of them, and that isn't added. The few drawn atoms leave the zero of the shifts with a hole unsure by about 0.04 eV, or 8% of a shift of 0.5 eV. In five defects' cells, a cutoff of 600 eV or four k-points moved r²SCAN's shifts by at most 0.01 eV, or 2% of their mean size. Between gases, such shifts were within about 5% of those of PySCF with all electrons, though each metal had only two or three gases. No larger cell was tried, and no second code has repeated a film. Against hydroxyls' measured O 1s shifts in eight crystalline hydroxides and oxyhydroxides, r²SCAN's were 14% (0.16 eV) off on average, mostly too small, which passes our bar of 25%. LAK's and HSE06's were 12% off. In amorphous InGaZnO₄, ZnGa₂O₄ and ZnAl₂O₄, seven separations of O 1s from a metal's line, less the same in that metal's own oxide, were 92% (0.23 eV) off in r²SCAN, which misses that bar, though the sources themselves scatter by 0.1 to 0.3 eV. The shifts of metal–metal bonds in GaSe and InSe had the right sign and were 33% too small, but are too few for a test. No shift at a vacancy or a hydride was checked."], "members": [{"member": "cell 1", "r²SCAN": -0.37, "LAK": -0.35, "HSE06": -0.35}, {"member": "cell 2", "r²SCAN": -0.46, "LAK": -0.49, "HSE06": -0.43}, {"member": "cell 3", "r²SCAN": -0.41, "LAK": -0.41, "HSE06": -0.39}, {"member": "cell 4", "r²SCAN": -0.39, "LAK": -0.41, "HSE06": -0.37}, {"member": "cell 5", "r²SCAN": -0.42, "LAK": -0.43, "HSE06": -0.41}, {"member": "cell 6", "r²SCAN": -0.57, "LAK": -0.57, "HSE06": -0.54}], "agreement": {"margin": 0.05, "all methods": {"on_each_member's_sign": {"agree": 6, "disagree": 0}, "on_each_pair's_order": {"agree": 7, "disagree": 0, "too_close_to_tell": 8}}, "LAK against r²SCAN": {"on_each_member's_sign": {"agree": 6, "disagree": 0}, "on_each_pair's_order": {"agree": 7, "disagree": 0, "too_close_to_tell": 8}, "mean_difference": -0.00667, "mean_absolute_difference_as_percent_of_the_mean_size": 3.1, "mean_absolute_difference_in_changes_between_members_as_percent_of_their_mean_size": 26.2}, "HSE06 against r²SCAN": {"on_each_member's_sign": {"agree": 6, "disagree": 0}, "on_each_pair's_order": {"agree": 7, "disagree": 0, "too_close_to_tell": 8}, "mean_difference": 0.0217, "mean_absolute_difference_as_percent_of_the_mean_size": 5.0, "mean_absolute_difference_in_changes_between_members_as_percent_of_their_mean_size": 10.7}}}, {"quantity": "the In 3d shift of an atom drawn at random, with the hole, in eV", "methods_and_checks": ["Plane-wave PAW DFT in VASP 6.6.1, with the potentials In_d, Ga_d_GW, Zn, O and H, at 450 eV, in a periodic amorphous cell of about 72 metal atoms, made self-consistent at the one k-point (¼, ¼, ¼). Each run begins with a rough one in PBEsol, which in a charged cell gives a BRMIX warning, as it starts from neutral atoms. Every run is a single point at a structure that r²SCAN relaxed in our DFT code, in a cell that a learned potential had quenched. r²SCAN and LAK are meta-GGAs, and HSE06 is a screened hybrid. A shift is a core electron's binding energy, as XPS sees it, less its element's mean in the perfect cell. An initial-state shift has no hole, and is that of the depth of r²SCAN's 1s level, for the metals too. A shift with the hole comes from the cost in total energy of taking an electron from one atom's O 1s, In 3d, Ga 2p or Zn 2p shell and out of the cell, while the valence electrons relax, without spin, and the atoms and the other core electrons are held. That cost less the 1s level's depth is set against its mean over eight O, or two atoms of that metal, drawn at random from the perfect cell, and the difference is added to the initial-state shift. So a cell's drawn atoms of one element have the same mean shift in every method, and the methods' agreement on the metals is partly by construction. The crystals were relaxed in r²SCAN in VASP, and then run likewise. In, Ga and Zn count as bonded to O within 2.65, 2.35 and 2.5 Å, and to H within 2.45, 2.2 and 2.25, and H to O within 1.3. An initial-state shift can have the wrong sign beside a defect: in our first 450 or so defects, r²SCAN's hole added 0.4 to 1.0 eV at a hydroxyl, and took 0.3 to 1.0 eV from a metal with trapped electrons, 0.2 ± 0.1 from a hydride's metal and 0.1 ± 0.2 from an O beside a vacancy. Beside a charged defect that was alone, with no free carriers, the shifts would be roughly 0.2 eV higher for each positive charge and lower for each negative one, which can be 100% of them, and that isn't added. The few drawn atoms leave the zero of the shifts with a hole unsure by about 0.04 eV, or 8% of a shift of 0.5 eV. In five defects' cells, a cutoff of 600 eV or four k-points moved r²SCAN's shifts by at most 0.01 eV, or 2% of their mean size. Between gases, such shifts were within about 5% of those of PySCF with all electrons, though each metal had only two or three gases. No larger cell was tried, and no second code has repeated a film. Against hydroxyls' measured O 1s shifts in eight crystalline hydroxides and oxyhydroxides, r²SCAN's were 14% (0.16 eV) off on average, mostly too small, which passes our bar of 25%. LAK's and HSE06's were 12% off. In amorphous InGaZnO₄, ZnGa₂O₄ and ZnAl₂O₄, seven separations of O 1s from a metal's line, less the same in that metal's own oxide, were 92% (0.23 eV) off in r²SCAN, which misses that bar, though the sources themselves scatter by 0.1 to 0.3 eV. The shifts of metal–metal bonds in GaSe and InSe had the right sign and were 33% too small, but are too few for a test. No shift at a vacancy or a hydride was checked."], "members": [{"member": "cell 1, In 4 (6 O)", "r²SCAN": -0.29, "LAK": -0.3, "HSE06": -0.31}, {"member": "cell 1, In 7 (5 O)", "r²SCAN": -0.14, "LAK": -0.13, "HSE06": -0.13}, {"member": "cell 2, In 3 (5 O)", "r²SCAN": -0.17, "LAK": -0.16, "HSE06": -0.14}, {"member": "cell 2, In 4 (5 O)", "r²SCAN": -0.56, "LAK": -0.57, "HSE06": -0.58}, {"member": "cell 3, In 3 (6 O)", "r²SCAN": -0.37, "LAK": -0.36, "HSE06": -0.36}, {"member": "cell 3, In 9 (6 O)", "r²SCAN": -0.52, "LAK": -0.52, "HSE06": -0.52}, {"member": "cell 4, In 0 (5 O)", "r²SCAN": -0.1, "LAK": -0.09, "HSE06": -0.08}, {"member": "cell 4, In 10 (6 O)", "r²SCAN": -0.26, "LAK": -0.26, "HSE06": -0.27}, {"member": "cell 5, In 10 (6 O)", "r²SCAN": -0.39, "LAK": -0.39, "HSE06": -0.44}, {"member": "cell 5, In 7 (4 O)", "r²SCAN": 0.21, "LAK": 0.21, "HSE06": 0.26}, {"member": "cell 6, In 2 (6 O)", "r²SCAN": -0.02, "LAK": -0.01, "HSE06": -0.05}, {"member": "cell 6, In 5 (4 O)", "r²SCAN": 0.36, "LAK": 0.34, "HSE06": 0.39}], "agreement": {"margin": 0.05, "all methods": {"on_each_member's_sign": {"agree": 11, "disagree": 0, "too_close_to_tell": 1}, "on_each_pair's_order": {"agree": 59, "disagree": 0, "too_close_to_tell": 7}}, "LAK against r²SCAN": {"on_each_member's_sign": {"agree": 11, "disagree": 0, "too_close_to_tell": 1}, "on_each_pair's_order": {"agree": 61, "disagree": 0, "too_close_to_tell": 5}, "mean_difference": 0.000833, "mean_absolute_difference_as_percent_of_the_mean_size": 2.7, "mean_absolute_difference_in_changes_between_members_as_percent_of_their_mean_size": 3.4}, "HSE06 against r²SCAN": {"on_each_member's_sign": {"agree": 11, "disagree": 0, "too_close_to_tell": 1}, "on_each_pair's_order": {"agree": 59, "disagree": 0, "too_close_to_tell": 7}, "mean_difference": 0.00167, "mean_absolute_difference_as_percent_of_the_mean_size": 8.3, "mean_absolute_difference_in_changes_between_members_as_percent_of_their_mean_size": 10.7}}}, {"quantity": "the O 1s shift of an atom drawn at random, with the hole, in eV", "methods_and_checks": ["Plane-wave PAW DFT in VASP 6.6.1, with the potentials In_d, Ga_d_GW, Zn, O and H, at 450 eV, in a periodic amorphous cell of about 72 metal atoms, made self-consistent at the one k-point (¼, ¼, ¼). Each run begins with a rough one in PBEsol, which in a charged cell gives a BRMIX warning, as it starts from neutral atoms. Every run is a single point at a structure that r²SCAN relaxed in our DFT code, in a cell that a learned potential had quenched. r²SCAN and LAK are meta-GGAs, and HSE06 is a screened hybrid. A shift is a core electron's binding energy, as XPS sees it, less its element's mean in the perfect cell. An initial-state shift has no hole, and is that of the depth of r²SCAN's 1s level, for the metals too. A shift with the hole comes from the cost in total energy of taking an electron from one atom's O 1s, In 3d, Ga 2p or Zn 2p shell and out of the cell, while the valence electrons relax, without spin, and the atoms and the other core electrons are held. That cost less the 1s level's depth is set against its mean over eight O, or two atoms of that metal, drawn at random from the perfect cell, and the difference is added to the initial-state shift. So a cell's drawn atoms of one element have the same mean shift in every method, and the methods' agreement on the metals is partly by construction. The crystals were relaxed in r²SCAN in VASP, and then run likewise. In, Ga and Zn count as bonded to O within 2.65, 2.35 and 2.5 Å, and to H within 2.45, 2.2 and 2.25, and H to O within 1.3. An initial-state shift can have the wrong sign beside a defect: in our first 450 or so defects, r²SCAN's hole added 0.4 to 1.0 eV at a hydroxyl, and took 0.3 to 1.0 eV from a metal with trapped electrons, 0.2 ± 0.1 from a hydride's metal and 0.1 ± 0.2 from an O beside a vacancy. Beside a charged defect that was alone, with no free carriers, the shifts would be roughly 0.2 eV higher for each positive charge and lower for each negative one, which can be 100% of them, and that isn't added. The few drawn atoms leave the zero of the shifts with a hole unsure by about 0.04 eV, or 8% of a shift of 0.5 eV. In five defects' cells, a cutoff of 600 eV or four k-points moved r²SCAN's shifts by at most 0.01 eV, or 2% of their mean size. Between gases, such shifts were within about 5% of those of PySCF with all electrons, though each metal had only two or three gases. No larger cell was tried, and no second code has repeated a film. Against hydroxyls' measured O 1s shifts in eight crystalline hydroxides and oxyhydroxides, r²SCAN's were 14% (0.16 eV) off on average, mostly too small, which passes our bar of 25%. LAK's and HSE06's were 12% off. In amorphous InGaZnO₄, ZnGa₂O₄ and ZnAl₂O₄, seven separations of O 1s from a metal's line, less the same in that metal's own oxide, were 92% (0.23 eV) off in r²SCAN, which misses that bar, though the sources themselves scatter by 0.1 to 0.3 eV. The shifts of metal–metal bonds in GaSe and InSe had the right sign and were 33% too small, but are too few for a test. No shift at a vacancy or a hydride was checked."], "members": [{"member": "cell 1, O 120 (In2Zn2)", "r²SCAN": -0.23, "LAK": -0.23, "HSE06": -0.23}, {"member": "cell 1, O 122 (Zn4)", "r²SCAN": -0.52, "LAK": -0.56, "HSE06": -0.58}, {"member": "cell 1, O 128 (Zn4)", "r²SCAN": 0.25, "LAK": 0.23, "HSE06": 0.25}, {"member": "cell 1, O 142 (InZn3)", "r²SCAN": 0.18, "LAK": 0.19, "HSE06": 0.17}, {"member": "cell 1, O 85 (InZn3)", "r²SCAN": 0.01, "LAK": 0.02, "HSE06": 0.03}, {"member": "cell 1, O 86 (In2Zn2)", "r²SCAN": -0.27, "LAK": -0.27, "HSE06": -0.27}, {"member": "cell 1, O 87 (InZn2)", "r²SCAN": -0.32, "LAK": -0.3, "HSE06": -0.31}, {"member": "cell 1, O 99 (InZn3)", "r²SCAN": 0.65, "LAK": 0.66, "HSE06": 0.68}, {"member": "cell 2, O 125 (Zn4)", "r²SCAN": 0.22, "LAK": 0.21, "HSE06": 0.19}, {"member": "cell 2, O 128 (InZn3)", "r²SCAN": 0.16, "LAK": 0.16, "HSE06": 0.17}, {"member": "cell 2, O 136 (InZn3)", "r²SCAN": 0.56, "LAK": 0.59, "HSE06": 0.6}, {"member": "cell 2, O 148 (Zn4)", "r²SCAN": -0.21, "LAK": -0.23, "HSE06": -0.24}, {"member": "cell 2, O 78 (InZn3)", "r²SCAN": 0.08, "LAK": 0.07, "HSE06": 0.08}, {"member": "cell 2, O 86 (In2Zn2)", "r²SCAN": -0.24, "LAK": -0.22, "HSE06": -0.22}, {"member": "cell 2, O 93 (Zn4)", "r²SCAN": 0.34, "LAK": 0.35, "HSE06": 0.34}, {"member": "cell 2, O 95 (InZn3)", "r²SCAN": -0.26, "LAK": -0.27, "HSE06": -0.29}, {"member": "cell 3, O 110 (InZn3)", "r²SCAN": -0.22, "LAK": -0.19, "HSE06": -0.24}, {"member": "cell 3, O 120 (InZn4)", "r²SCAN": -0.64, "LAK": -0.68, "HSE06": -0.66}, {"member": "cell 3, O 131 (Zn4)", "r²SCAN": 0.16, "LAK": 0.16, "HSE06": 0.15}, {"member": "cell 3, O 138 (Zn4)", "r²SCAN": 0.15, "LAK": 0.15, "HSE06": 0.16}, {"member": "cell 3, O 139 (In2Zn2)", "r²SCAN": 0.01, "LAK": 0.03, "HSE06": 0.04}, {"member": "cell 3, O 143 (InZn3)", "r²SCAN": -0.41, "LAK": -0.4, "HSE06": -0.4}, {"member": "cell 3, O 73 (InZn3)", "r²SCAN": -0.07, "LAK": -0.08, "HSE06": -0.07}, {"member": "cell 3, O 74 (InZn3)", "r²SCAN": -0.6, "LAK": -0.61, "HSE06": -0.61}, {"member": "cell 4, O 101 (Zn4)", "r²SCAN": 0.21, "LAK": 0.22, "HSE06": 0.22}, {"member": "cell 4, O 109 (Zn4)", "r²SCAN": -0.2, "LAK": -0.2, "HSE06": -0.21}, {"member": "cell 4, O 115 (Zn4)", "r²SCAN": 0.21, "LAK": 0.2, "HSE06": 0.2}, {"member": "cell 4, O 120 (InZn3)", "r²SCAN": -0.41, "LAK": -0.42, "HSE06": -0.42}, {"member": "cell 4, O 144 (InZn3)", "r²SCAN": -0.14, "LAK": -0.14, "HSE06": -0.13}, {"member": "cell 4, O 91 (InZn3)", "r²SCAN": -0.04, "LAK": -0.01, "HSE06": -0.02}, {"member": "cell 4, O 92 (InZn3)", "r²SCAN": 0.06, "LAK": 0.05, "HSE06": 0.09}, {"member": "cell 4, O 96 (Zn4)", "r²SCAN": -0.52, "LAK": -0.53, "HSE06": -0.55}, {"member": "cell 5, O 105 (In2Zn)", "r²SCAN": -0.5, "LAK": -0.48, "HSE06": -0.49}, {"member": "cell 5, O 111 (Zn4)", "r²SCAN": 0.14, "LAK": 0.13, "HSE06": 0.13}, {"member": "cell 5, O 124 (InZn3)", "r²SCAN": -0.13, "LAK": -0.14, "HSE06": -0.14}, {"member": "cell 5, O 80 (InZn3)", "r²SCAN": 0.01, "LAK": 0.0, "HSE06": 0.02}, {"member": "cell 5, O 85 (In2Zn2)", "r²SCAN": -0.21, "LAK": -0.21, "HSE06": -0.19}, {"member": "cell 5, O 90 (Zn4)", "r²SCAN": -0.12, "LAK": -0.13, "HSE06": -0.14}, {"member": "cell 5, O 98 (Zn4)", "r²SCAN": 0.2, "LAK": 0.19, "HSE06": 0.2}, {"member": "cell 5, O 99 (Zn4)", "r²SCAN": -0.15, "LAK": -0.12, "HSE06": -0.14}, {"member": "cell 6, O 108 (InZn3)", "r²SCAN": 0.11, "LAK": 0.12, "HSE06": 0.11}, {"member": "cell 6, O 110 (InZn3)", "r²SCAN": 0.09, "LAK": 0.09, "HSE06": 0.1}, {"member": "cell 6, O 115 (In2Zn2)", "r²SCAN": -0.25, "LAK": -0.25, "HSE06": -0.23}, {"member": "cell 6, O 121 (InZn2)", "r²SCAN": -0.57, "LAK": -0.56, "HSE06": -0.59}, {"member": "cell 6, O 129 (InZn2)", "r²SCAN": -0.2, "LAK": -0.2, "HSE06": -0.21}, {"member": "cell 6, O 132 (InZn2)", "r²SCAN": -0.52, "LAK": -0.53, "HSE06": -0.51}, {"member": "cell 6, O 81 (InZn3)", "r²SCAN": -0.01, "LAK": -0.02, "HSE06": -0.02}, {"member": "cell 6, O 87 (Zn4)", "r²SCAN": -0.07, "LAK": -0.07, "HSE06": -0.07}], "agreement": {"margin": 0.05, "all methods": {"on_each_member's_sign": {"agree": 42, "disagree": 0, "too_close_to_tell": 6}, "on_each_pair's_order": {"agree": 985, "disagree": 0, "too_close_to_tell": 143}}, "LAK against r²SCAN": {"on_each_member's_sign": {"agree": 42, "disagree": 0, "too_close_to_tell": 6}, "on_each_pair's_order": {"agree": 993, "disagree": 0, "too_close_to_tell": 135}, "mean_difference": 0.0, "mean_absolute_difference_as_percent_of_the_mean_size": 4.7, "mean_absolute_difference_in_changes_between_members_as_percent_of_their_mean_size": 5.1}, "HSE06 against r²SCAN": {"on_each_member's_sign": {"agree": 43, "disagree": 0, "too_close_to_tell": 5}, "on_each_pair's_order": {"agree": 991, "disagree": 0, "too_close_to_tell": 137}, "mean_difference": -0.000417, "mean_absolute_difference_as_percent_of_the_mean_size": 5.9, "mean_absolute_difference_in_changes_between_members_as_percent_of_their_mean_size": 6.3}}}, {"quantity": "the Zn 2p shift of an atom drawn at random, with the hole, in eV", "methods_and_checks": ["Plane-wave PAW DFT in VASP 6.6.1, with the potentials In_d, Ga_d_GW, Zn, O and H, at 450 eV, in a periodic amorphous cell of about 72 metal atoms, made self-consistent at the one k-point (¼, ¼, ¼). Each run begins with a rough one in PBEsol, which in a charged cell gives a BRMIX warning, as it starts from neutral atoms. Every run is a single point at a structure that r²SCAN relaxed in our DFT code, in a cell that a learned potential had quenched. r²SCAN and LAK are meta-GGAs, and HSE06 is a screened hybrid. A shift is a core electron's binding energy, as XPS sees it, less its element's mean in the perfect cell. An initial-state shift has no hole, and is that of the depth of r²SCAN's 1s level, for the metals too. A shift with the hole comes from the cost in total energy of taking an electron from one atom's O 1s, In 3d, Ga 2p or Zn 2p shell and out of the cell, while the valence electrons relax, without spin, and the atoms and the other core electrons are held. That cost less the 1s level's depth is set against its mean over eight O, or two atoms of that metal, drawn at random from the perfect cell, and the difference is added to the initial-state shift. So a cell's drawn atoms of one element have the same mean shift in every method, and the methods' agreement on the metals is partly by construction. The crystals were relaxed in r²SCAN in VASP, and then run likewise. In, Ga and Zn count as bonded to O within 2.65, 2.35 and 2.5 Å, and to H within 2.45, 2.2 and 2.25, and H to O within 1.3. An initial-state shift can have the wrong sign beside a defect: in our first 450 or so defects, r²SCAN's hole added 0.4 to 1.0 eV at a hydroxyl, and took 0.3 to 1.0 eV from a metal with trapped electrons, 0.2 ± 0.1 from a hydride's metal and 0.1 ± 0.2 from an O beside a vacancy. Beside a charged defect that was alone, with no free carriers, the shifts would be roughly 0.2 eV higher for each positive charge and lower for each negative one, which can be 100% of them, and that isn't added. The few drawn atoms leave the zero of the shifts with a hole unsure by about 0.04 eV, or 8% of a shift of 0.5 eV. In five defects' cells, a cutoff of 600 eV or four k-points moved r²SCAN's shifts by at most 0.01 eV, or 2% of their mean size. Between gases, such shifts were within about 5% of those of PySCF with all electrons, though each metal had only two or three gases. No larger cell was tried, and no second code has repeated a film. Against hydroxyls' measured O 1s shifts in eight crystalline hydroxides and oxyhydroxides, r²SCAN's were 14% (0.16 eV) off on average, mostly too small, which passes our bar of 25%. LAK's and HSE06's were 12% off. In amorphous InGaZnO₄, ZnGa₂O₄ and ZnAl₂O₄, seven separations of O 1s from a metal's line, less the same in that metal's own oxide, were 92% (0.23 eV) off in r²SCAN, which misses that bar, though the sources themselves scatter by 0.1 to 0.3 eV. The shifts of metal–metal bonds in GaSe and InSe had the right sign and were 33% too small, but are too few for a test. No shift at a vacancy or a hydride was checked."], "members": [{"member": "cell 1, Zn 19 (4 O)", "r²SCAN": 0.25, "LAK": 0.27, "HSE06": 0.27}, {"member": "cell 1, Zn 52 (4 O)", "r²SCAN": -0.19, "LAK": -0.22, "HSE06": -0.21}, {"member": "cell 2, Zn 28 (5 O)", "r²SCAN": 0.15, "LAK": 0.16, "HSE06": 0.16}, {"member": "cell 2, Zn 59 (4 O)", "r²SCAN": 0.03, "LAK": 0.02, "HSE06": 0.03}, {"member": "cell 3, Zn 19 (4 O)", "r²SCAN": -0.12, "LAK": -0.14, "HSE06": -0.14}, {"member": "cell 3, Zn 62 (4 O)", "r²SCAN": 0.14, "LAK": 0.15, "HSE06": 0.15}, {"member": "cell 4, Zn 27 (4 O)", "r²SCAN": -0.11, "LAK": -0.1, "HSE06": -0.12}, {"member": "cell 4, Zn 49 (4 O)", "r²SCAN": -0.1, "LAK": -0.11, "HSE06": -0.1}, {"member": "cell 5, Zn 15 (4 O)", "r²SCAN": 0.24, "LAK": 0.24, "HSE06": 0.25}, {"member": "cell 5, Zn 51 (4 O)", "r²SCAN": -0.07, "LAK": -0.07, "HSE06": -0.09}, {"member": "cell 6, Zn 28 (4 O)", "r²SCAN": -0.08, "LAK": -0.06, "HSE06": -0.08}, {"member": "cell 6, Zn 59 (4 O)", "r²SCAN": -0.21, "LAK": -0.24, "HSE06": -0.22}], "agreement": {"margin": 0.05, "all methods": {"on_each_member's_sign": {"agree": 11, "disagree": 0, "too_close_to_tell": 1}, "on_each_pair's_order": {"agree": 53, "disagree": 0, "too_close_to_tell": 13}}, "LAK against r²SCAN": {"on_each_member's_sign": {"agree": 11, "disagree": 0, "too_close_to_tell": 1}, "on_each_pair's_order": {"agree": 53, "disagree": 0, "too_close_to_tell": 13}, "mean_difference": -0.0025, "mean_absolute_difference_as_percent_of_the_mean_size": 10.1, "mean_absolute_difference_in_changes_between_members_as_percent_of_their_mean_size": 11.0}, "HSE06 against r²SCAN": {"on_each_member's_sign": {"agree": 11, "disagree": 0, "too_close_to_tell": 1}, "on_each_pair's_order": {"agree": 53, "disagree": 0, "too_close_to_tell": 13}, "mean_difference": -0.0025, "mean_absolute_difference_as_percent_of_the_mean_size": 7.7, "mean_absolute_difference_in_changes_between_members_as_percent_of_their_mean_size": 8.4}}}]}